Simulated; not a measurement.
{"formula": "MgRuGe", "space_group": "I4mm", "property": "band gap", "method": {"name": "HSE06, without phonons or spin–orbit coupling", "program": "dft", "known_error": "In our tests HSE06 closed several narrow gaps, of up to 0.3 eV, and an optical one of 0.75 eV. A zero can also be false where the real crystal has a lower symmetry."}, "values": {"band_gap_eV": 0.0}, "structure": {"cell": {"a": 3.166, "c": 9.089}, "sites": [["Mg", "2a", 0, 0, 0], ["Ru", "2a", 0, 0, 0.317], ["Ge", "2a", 0, 0, 0.6893]], "relaxed_in": "r²SCAN", "starting_structure": "a calculated one from the Alexandria database"}, "ground_state": {"method": "r²SCAN", "program": "dft", "energy_above_hull_meV_per_atom": 44, "band_gap_eV": 0.0, "magnetic_order": "none"}, "notes_on_the_results": {"notes": ["The valence and conduction bands overlap, by at least 0.12 eV.", "The remaining notes are on the crystal's structure and ground state.", "The crystal lies 44 meV per atom above another structure of this formula, one from OQMD in space group P4/nmm."]}, "run_times": {"this_property": ["HSE06 single point with band energies (3 atoms, 432 k-points, bands at 6 k-points): 16 s on 16 vCPUs (Intel Xeon)."]}}